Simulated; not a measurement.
{"formula": "SrZnO2", "space_group": "Pnma", "property": "effective masses", "method": {"name": "r²SCAN without spin–orbit coupling or phonons, as the bare bands' conductivity masses, averaged over each edge's carriers at 300 K", "program": "The DFT code and BoltzTraP2 26.3.1", "known_error": "In our tests against HSE06 with spin–orbit coupling, r²SCAN's mean masses were 8% off for the electrons of 12 semiconductors and 13% off for the holes of nine, which were mostly too light."}, "notes": ["A carrier's mass is the harmonic mean over directions.", "The distance to the next band is the least at one k-point, among the states within 0.1 eV of the edge.", "The remaining notes are on the crystal's structure and ground state.", "The gap in r²SCAN is typically 20 to 30% too narrow, by our tests."], "caution": "The crystal's structure or ground state is in some doubt; see the notes after the results.", "values": {"electron_mass_mₑ": 0.35, "electron_masses_by_direction_mₑ": {"along b": 0.31, "along a": 0.36, "along c": 0.39}, "electron_density_of_states_mass_mₑ": 0.34, "effective_density_of_conduction_states_at_300_K_per_cm3": 5.1e+18, "conduction_bottom_at": "Γ", "distance_to_the_next_conduction_band_eV": 1.27, "hole_mass_mₑ": 2.2, "hole_masses_by_direction_mₑ": {"along a": 0.84, "along b": 7.0, "along c": 44}, "hole_density_of_states_mass_mₑ": 7.0, "effective_density_of_valence_states_at_300_K_per_cm3": 4.7e+20, "valence_top_at": "Γ", "distance_to_the_next_valence_band_eV": 0.0}, "structure": {"cell": {"a": 5.818, "b": 3.337, "c": 11.331}, "sites": [["Sr", "4c", 0.1924, 0.25, 0.1311], ["Zn", "4c", 0.2935, 0.25, 0.8689], ["O", "4c", 0.049, 0.25, 0.7418], ["O", "4c", 0.2619, 0.25, 0.4585]], "relaxed_in": "r²SCAN", "starting_structure": "a measured one from the Crystallography Open Database"}, "ground_state": {"method": "r²SCAN", "program": "dft", "energy_above_hull_meV_per_atom": 0, "magnetic_order": "none"}, "notes_on_the_results": {"notes": ["The remaining notes are on the crystal's structure and ground state.", "Learned potentials relaxed some other structures of this formula and put them higher, and DFT didn't calculate them, so one may still be lower."]}, "run_times": {"this_property": ["r²SCAN single point with band energies (16 atoms, 40 k-points, bands at 56 k-points): 19 s on 4 vCPUs (AMD EPYC).", "r²SCAN single point with band energies, 5 runs (16 atoms, 40 k-points): from 17 s (bands at 114 k-points) to 34 s (bands at 320 k-points) on 16 vCPUs (AMD EPYC), summing to 2.2 min.", "BoltzTraP2, band interpolation and Boltzmann transport (16 atoms, 7 bands, 576 irreducible k-points): 19 s on 4 vCPUs (AMD EPYC).", "Together these used 37 vCPU-minutes."]}}